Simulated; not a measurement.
{"what": "Modifying a surface, as before an etch: H replaced by Br, on Si(100)-(2×1), with one H on each dimer atom", "coverage": "2 exchanges in the cell, which is 1.7 per nm², or 1/4 for each (1×1) cell of the unreconstructed face", "series": "The coverage changes, through 1, 2, 4, 6 and 8 in the cell.", "method": "Plane-wave PAW DFT in our DFT code, with a smooth cutoff centred on 570 eV, a Γ-centred 3×3 mesh, a dipole correction, and Gaussian smearing of 0.02 eV, extrapolated to zero. Slabs and gases were relaxed in r²SCAN+rVV10. RPBE, rev-vdW-DF2 and HSE06 are single points on the r²SCAN+rVV10 structures and lattice, and of those only rev-vdW-DF2 has dispersion. The cell keeps the untreated lattice, so a modified layer can be strained. Energies have no zero-point, thermal or spin–orbit terms, and none is a barrier. Each slab's energy had a search for lower electronic states, spin-polarised ones included (a lighter one in HSE06). Each gas is the lowest of a few shapes, in each functional's own lowest spin, which needn't be the measured ground state.", "starting_surface": "H₂₄Si₅₆, over 118.2 Å². The slab was cut from the bulk crystal, with 7 atomic layers and an H-capped back. The lowest 2 layers and their H are held. This is the flat monohydride, whereas a wafer that was last cleaned in HF is rougher and richer in H.", "search": "Basin hopping with short anneals, on the learned potentials PET-MAD-XS and PET-MAD-S (1.6), which have no spin, tried 5,188 structures, with the added atoms on the surface, in its bonds and beneath it. The lowest structures on like materials and with other added elements were also tried here, first on a learned potential. The surface's own atoms could move, but none was added or lost beyond the exchange, which fixes only the net composition. A structure didn't count if a molecule had come off (but for a hydride that hydrogen bonds hold), if two like added atoms had bonded, if one lay among the held atoms, or if it stood over 6 Å above the starting top. DFT calculated 4 of them and relaxed 4, with PET-MAD-S choosing the optimiser's steps. The lowest in this cell needn't be the real surface's form, nor one that it can reach.", "known_errors": "This kind's check against measurements passed for structures, and missed for energies and levels. In r²SCAN+rVV10, 25 bond lengths of adatoms on metals, Si and Ge were off by a mean 1.3% (0.03 Å), and the commonest site was right in all 30 layers, though for I on Ni(100) the lowest structure was a rebuilt one, and not the measured overlayer. It overbound H, O, Cl and I on metals by a mean 12% of the bond to the free atom (0.41 eV in 14 cases, against a mark of 8%), and by 28% in the four with a halogen. On those 14, rev-vdW-DF2 erred by 12% and RPBE by 5%. They take the lowest calculated coverage, which can be below the measured one. In r²SCAN+rVV10, eight changes of a work function, ionisation energy or electron affinity were off by a mean 38% (0.51 eV, against a mark of 25%), and 11 of 12 measured signs were right. The largest error was 87% (2.6 eV), for O on diamond, where the search found a rebuilt layer that the real surface needn't have. No binding energy was checked on a semiconductor. Against nine measured enthalpies of reactions among main-group gases, the bare electronic energies were off by a mean 2% (0.16 eV) in r²SCAN+rVV10, 8% in RPBE, 5% in rev-vdW-DF2 and 2% in HSE06. Against four of tungsten's fluorides, which also lack spin–orbit coupling, r²SCAN+rVV10 overbound by a mean 7% (0.9 eV). Removal energies haven't been checked against measurements, and aren't etch rates. They can jump by several eV between coverages, with how well the hole heals. Of about 1,600 whose remaining atoms another calculation also reached, a fifth were over 10% lower with the rest in its lowest known form. RPBE's removal energies can be far below the others'. In one test each on Si, TiN and HfO₂, relaxing the slabs in RPBE at its own volume raised them by 1, 5 and 19% (up to 0.65 eV), which closed under a fifth of that difference. A second search, twice as hard and from another seed, ended over 0.05 eV a cell above or below the first in 3 of 78 plain overlayers, and in 33 of 76 rebuilt layers. Those 33 differed by a median 3% of the mean reaction energy (0.04 eV), and four by over 10%. On the same structures and one k-point, VASP differed from our DFT code by a mean 0.7% in both 173 reaction energies (0.01 eV) and 100 removal energies (0.03 eV).", "lowest_structure_in_r²SCAN+rVV10": "The added atoms lie on the surface, and break none of its back bonds.", "reaction_energies_eV (negative is downhill)": [{"reaction": "H(surface) + HBr(g) → Br(surface) + H₂(g)", "mean_from_the_starting_surface": {"r²SCAN+rVV10": -0.92, "RPBE": -0.69, "rev-vdW-DF2": -0.92, "HSE06": -0.72}, "methods_on_its_sign": "they agree", "mean_from_1_to_2_in_the_cell": {"r²SCAN+rVV10": -0.92, "RPBE": -0.69, "rev-vdW-DF2": -0.92, "HSE06": -0.71}}, {"reaction": "H(surface) + 1/2 Br₂(g) → Br(surface) + 1/2 H₂(g)", "mean_from_the_starting_surface": {"r²SCAN+rVV10": -1.44, "RPBE": -1.17, "rev-vdW-DF2": -1.36, "HSE06": -1.26}, "methods_on_its_sign": "they agree"}], "taking_off_an_atom": {"about": "The energy to take one atom of the surface into the gas, alone or with ligands from within 5 Å. PET-MAD-S ranked up to 12 unlike atoms that have enough within that reach, mostly with only their own and the nearest others, and DFT relaxed what the easiest of those left behind. That had no further search, so each value is an upper bound on its reaction's energy in this cell. A lone atom was taken from a modified site. Bonds and moves are net changes, since a like atom can drop into the hole. Only these products were tried.", "from_this_surface": [{"leaves_as": "SiBr(g)", "its_unpaired_electrons_in_r²SCAN+rVV10": 1, "energy_eV": {"r²SCAN+rVV10": 6.35, "RPBE": 5.31, "rev-vdW-DF2": 5.92, "HSE06": 6.19}, "methods_on_the_sign": "they agree", "bonds_cut": {"Si–Si": 3}, "its_ligands": "It had 1 of its 1 ligand already.", "atoms_tried": 4, "largest_move_of_the_rest_Å": 0.9}, {"leaves_as": "SiBr₂(g)", "its_unpaired_electrons_in_r²SCAN+rVV10": 0, "energy_eV": {"r²SCAN+rVV10": 5.93, "RPBE": 4.78, "rev-vdW-DF2": 5.45, "HSE06": 5.76}, "methods_on_the_sign": "they agree", "bonds_cut": {"Si–Si": 3, "Si–H": 1, "Si–Br": 2}, "net_bonds_gained_by_the_rest": {"Si–H": 1}, "its_ligands": "It had none of its 2 ligands, and took 2 from other atoms.", "atoms_tried": 2, "largest_move_of_the_rest_Å": 2.48}], "from_the_starting_surface": [{"leaves_as": "SiH(g)", "its_unpaired_electrons_in_r²SCAN+rVV10": 1, "energy_eV": {"r²SCAN+rVV10": 6.92, "RPBE": 6.04, "rev-vdW-DF2": 6.48, "HSE06": 6.86}, "methods_on_the_sign": "they agree", "bonds_cut": {"Si–Si": 3}, "its_ligands": "It had 1 of its 1 ligand already.", "atoms_tried": 3, "largest_move_of_the_rest_Å": 1.04, "with_the_rest_in_its_lowest_known_form": {"about": "Another calculation reached a lower structure of the remaining atoms, by taking SiI off the surface with H replaced by I (1 in the cell). Getting there from this one may take several hops, which weren't calculated.", "energy_eV": {"r²SCAN+rVV10": 6.76, "RPBE": 5.9, "rev-vdW-DF2": 6.31, "HSE06": 6.73}}}]}, "the_modified_layer": {"about": "All in r²SCAN+rVV10, as means over each group. For the surface's own atoms, two numbers are the values before and after the modification. Bonds are judged by distance. A back bond joins two of the starting surface's atoms, other than H and terminal groups, and counts as broken once it's 25% longer or another atom has gone into it. ICOHP (more negative for a stronger covalent bond, and not a bond energy) and the bond order ICOBI come from our DFT code's own, still provisional projection, and compare only between bonds of the same elements. Bader's charges are left out where their basins are in doubt. Löwdin's depend on the projection, and show only trends.", "added_atoms": [{"atoms": "2 Br, bonded to 1 Si", "height_over_those_Å": 2.08, "Bader_charge_e": -0.7, "Löwdin_charge_e": -0.2, "Br–Si": {"length_Å": 2.251, "ICOHP_eV": -6.14, "ICOBI": 0.9}}], "lowest_and_highest_added_atom_over_the_starting_top_Å": [0.64, 0.64], "mean_distance_to_the_nearest_like_added_atom_Å": {"Br": 7.69}, "the_surface's_atoms": [{"atoms": "2 Si, bonded to 1 Br of the added atoms", "rise_Å": -0.05, "Bader_charge_e": [0.68, 0.51], "change_of_Löwdin_charge_e": 0.14, "back_bonds_an_atom": {"before": 3.0, "kept": 3.0}, "kept_back_bonds": {"to": "Si", "length_Å": [2.373, 2.372], "ICOHP_eV": [-5.35, -5.34], "ICOBI": [0.934, 0.901]}}], "broken_back_bonds_in_the_cell": 0}, "levels_eV": {"about": "The edges are the highest filled and lowest empty levels on the mesh, from the vacuum over the top face. The whole slab's are often states of its untreated back. They are a thin slab's, which may be surface states, and aren't the bulk's ionisation energy or electron affinity.", "edges": {"r²SCAN+rVV10": {"before": {"whole_slab": [-5.22, -3.77]}, "after": {"whole_slab": [-5.6, -4.18]}}, "HSE06": {"before": {"whole_slab": [-5.46, -3.59]}, "after": {"whole_slab": [-5.87, -4.02]}}}, "rise_of_the_vacuum_level_over_the_held_atoms'_potential": {"r²SCAN+rVV10": 0.39, "RPBE": 0.36, "rev-vdW-DF2": 0.36, "HSE06": 0.42}}, "other_structures": {"others_that_r²SCAN+rVV10_relaxed_to_within_0.01_to_0.2_eV_a_cell": 1, "some_with_other_sites_or_bonds (which needn't be the next lowest)": [{"r²SCAN+rVV10_energy_above_this_one_eV_a_cell": 1.46, "added_atoms": "1 Br bonded to 1 Si; 1 Br bonded to 2 Si. Broken bonds of the surface's own: 1."}]}, "structure": {"about": "Relaxed in r²SCAN+rVV10, in Cartesian Å, and without its 52 deepest atoms.", "cell": [[10.872, 0.0, 0.0], [0.0, 10.872, 0.0], [0.0, 0.0, 30.0]], "added": ["Br 8.05 0.10 12.98", "Br 2.61 5.53 12.98"], "others": ["H 5.28 2.87 12.36", "H 10.72 8.31 12.36", "H 8.03 5.56 12.34", "H 2.59 0.13 12.34", "H 5.55 8.03 12.34", "H 0.12 2.60 12.34", "Si 5.94 7.64 10.96", "Si 0.51 2.21 10.96", "Si 7.65 5.94 10.95", "Si 2.21 0.51 10.95", "Si 4.93 3.22 10.95", "Si 10.37 8.66 10.95", "Si 3.23 4.93 10.90", "Si 8.66 10.36 10.90", "Si 6.72 4.15 9.73", "Si 1.28 9.59 9.73", "Si 9.44 6.87 9.73", "Si 4.00 1.43 9.73", "Si 9.60 1.29 9.71", "Si 4.16 6.73 9.71", "Si 6.86 9.43 9.71", "Si 1.42 3.99 9.71", "Si 2.72 8.16 8.48", "Si 8.15 2.72 8.48", "Si 10.87 5.44 8.48", "Si 5.43 0.00 8.48"]}, "run_times": ["r²SCAN+rVV10 relaxation of the starting surface in our DFT code, with other functionals' single points (80 atoms): 309 s on 16 vCPUs (AMD EPYC).", "r²SCAN+rVV10 relaxations of a gas in our DFT code, with other functionals' single points, 6 runs (2 to 3 atoms): 29 to 682 s each on 8 vCPUs (AMD EPYC).", "relaxations with the treatment undone, on the learned potential PET-MAD-S (1.6): 106 s on 16 vCPUs (AMD EPYC).", "r²SCAN+rVV10 relaxations of the surfaces that products leave behind, in our DFT code, with other functionals' single points, 2 runs (77 to 78 atoms): 731 to 2,954 s each on 16 vCPUs (AMD EPYC).", "HSE06 single points in our DFT code, from r²SCAN+rVV10's states, 2 runs (80 atoms): 49 to 54 s each on one H200.", "a look for atoms to remove, on the learned potential PET-MAD-S (1.6), 2 runs: 26 to 27 s each on 16 vCPUs (AMD EPYC).", "basin hopping on the learned potentials PET-MAD-XS and PET-MAD-S (1.6), 2 runs (80 atoms): 827 to 952 s each on 16 vCPUs (AMD EPYC).", "r²SCAN+rVV10 relaxations of a coverage's candidates in our DFT code, with other functionals' single points, 2 runs (80 atoms): 329 to 638 s each on 16 vCPUs (AMD EPYC).", "relaxations with a learned potential, and not DFT, 2 runs (80 atoms): 1 s each on one shared H100."]}